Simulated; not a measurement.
{"formula": "C8H8N8O7", "space_group": "P-1", "property": "Bader charges", "method": {"name": "r²SCAN+rVV10, with Bader's analysis of the density", "program": "our DFT code", "known_error": "In our tests on over 100 crystals, our DFT code's and VASP's mean charges of an element differed by 0.01 e in the median, and by about 0.3 e at most, in perchlorates, where our DFT code's match a calculation with all the electrons."}, "notes": ["Sites are numbered by element in the order of the structure's list, and are given only where an element's atoms differ by 0.05 e or more.", "A Bader charge is not an oxidation state: in a salt it's usually smaller, and in an alloy it also counts how the atoms share the space.", "Our own script averages the atoms' charges, and gives any maximum of the density on a bond between two like atoms of a non-metal or metalloid to those atoms.", "The remaining notes are on the crystal's structure and ground state.", "In a crystal of molecules, the gap in r²SCAN+rVV10 was typically 35 to 45% narrower than by G₀W₀ in our tests."], "structure": {"cell": {"a": 5.723, "b": 9.813, "c": 11.467, "alpha": 105.31, "beta": 101.77, "gamma": 96.02}, "sites": [["C", "2i", 0.0487, 0.3629, 0.3597], ["C", "2i", 0.0721, 0.383, 0.2476], ["C", "2i", 0.1005, 0.2245, 0.8059], ["C", "2i", 0.1159, 0.6759, 0.8676], ["C", "2i", 0.1607, 0.7166, 0.6345], ["C", "2i", 0.3236, 0.7625, 0.8514], ["C", "2i", 0.3339, 0.1539, 0.6413], ["C", "2i", 0.3487, 0.7802, 0.7398], ["H", "2i", 0.1762, 0.815, 0.103], ["H", "2i", 0.1944, 0.4084, 0.4424], ["H", "2i", 0.1567, 0.4073, 0.9453], ["H", "2i", 0.2539, 0.1126, 0.5418], ["H", "2i", 0.3625, 0.3994, 0.8489], ["H", "2i", 0.4025, 0.2678, 0.6645], ["H", "2i", 0.4774, 0.0952, 0.6666], ["H", "2i", 0.5102, 0.8443, 0.7343], ["O", "2i", 0.0299, 0.6666, 0.4226], ["O", "2i", 0.1097, 0.6534, 0.9687], ["O", "2i", 0.2728, 0.1509, 0.0593], ["O", "2i", 0.3237, 0.4974, 0.1555], ["O", "2i", 0.3533, 0.8248, 0.5176], ["O", "2i", 0.4552, 0.5069, 0.3484], ["O", "2i", 0.4796, 0.877, 0.0612], ["N", "2i", 0.0128, 0.9901, 0.3303], ["N", "2i", 0.091, 0.8488, 0.1739], ["N", "2i", 0.1547, 0.9797, 0.2577], ["N", "2i", 0.147, 0.1341, 0.7061], ["N", "2i", 0.1829, 0.7373, 0.5177], ["N", "2i", 0.2137, 0.3549, 0.8698], ["N", "2i", 0.2957, 0.4671, 0.2506], ["N", "2i", 0.4771, 0.167, 0.0423]], "relaxed_in": "r²SCAN+rVV10", "starting_structure": "a measured one from the Crystallography Open Database"}, "values": {"mean_charges_e": {"C": 0.51, "H": 0.28, "O": -0.61, "N": -0.27}, "charges_of_unlike_sites_e": {"C1": 0.06, "C2": 0.3, "C3": 1.77, "C4": 1.04, "C5": 0.33, "C6": 0.25, "C7": 0.31, "C8": 0.05, "H1": 0.58, "H2": 0.17, "H3": 0.53, "H4": 0.11, "H5": 0.51, "H6": 0.1, "H7": 0.09, "H8": 0.18, "O1": -0.51, "O2": -1.21, "O3": -0.47, "O4": -0.52, "O5": -0.5, "O6": -0.5, "O7": -0.52, "N1": -0.05, "N2": -0.86, "N3": -0.03, "N4": -0.87, "N5": 0.32, "N6": -1.32, "N7": 0.31, "N8": 0.35}, "mean_basin_volumes_Å3": {"C": 8.6, "H": 4.2, "O": 15.6, "N": 10.7}}, "ground_state": {"method": "r²SCAN+rVV10", "program": "our DFT code", "energy_above_hull_meV_per_atom": 524, "magnetic_order": "none"}, "notes_on_the_results": {"notes": ["The remaining notes are on the crystal's structure and ground state.", "Its volume ends 7% smaller than in the measured structure from which it began. The calculation leaves out thermal and zero-point expansion."]}, "run_times": {"this_property": ["Our DFT code, r²SCAN+rVV10 single point with Bader charges (62 atoms, 72 k-points): 45 s on 16 vCPUs (Intel Xeon)."]}}